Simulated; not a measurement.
{"formula": "SrAg3Ge", "space_group": "I4mm", "property": "optical response and colour of a metal", "method": {"name": "r²SCAN", "program": "dft", "known_error": "In our tests on 21 metals, its reflectance near 633 nm missed the measured one by 4 percentage points in the median, but by 19 to 28 in copper, TiN and AuAl₂, and in an earlier test by 38 in VN."}, "notes": ["The spectrum is that of independent particles, without local fields or spin–orbit coupling. The free electrons' damping isn't calculated, but taken as 0.1 eV. The transitions between bands are smeared by 0.1 eV, and their lifetimes, which would smooth peaks and dips, are left out.", "A reflectance is a flat surface's at normal incidence, and the colour is that of its mirror reflection in daylight. They and ε are means over polarisations. The film is free-standing and has that mean ε, and the sunlight is AM1.5G. The sphere is far smaller than the wavelength, and a value for a range is a mean over photon energy.", "r²SCAN puts the filled d bands of Ag too high, so any transitions from them begin too low, in a true metal by some tenths of an eV.", "The lowest plasmon is taken as the first energy at which ε₁ rises through zero with an ε₂ under 2, or under 5 if that zero is sharp. The strongest peak of energy loss can lie far higher. Over 8 eV ε₁ often grazes zero, so the plasmon can be many eV wide, and another zero could have counted. Its energy hasn't been tested against measurement."], "caution": "The crystal's structure or ground state is in some doubt; see the notes after the results.", "structure": {"cell": {"a": 4.784, "c": 9.884}, "sites": [["Sr", "2a", 0, 0, 0], ["Ag", "2a", 0, 0, 0.3864], ["Ag", "4b", 0, 0.5, 0.2413], ["Ge", "2a", 0, 0, 0.6442]], "relaxed_in": "r²SCAN", "starting_structure": "a calculated one from the Alexandria database"}, "values": {"unscreened_plasma_energy_of_free_electrons_eV": 4.0, "least_unscreened_plasma_energy_over_polarisations_eV": 3.76, "polarisation_of_plasmon_and_onset": "along c", "lowest_plasmon_eV": 8.72, "interband_onset_eV": null, "reflectance_percent": {"450 nm": 59, "550 nm": 61, "633 nm": 54, "650 nm": 53}, "permittivity_at_633_nm": {"ε1": 4.4, "ε2": 20}, "interband_ε2": {"0.5 eV": 21, "0.75 eV": 27, "1 eV": 22, "1.25 eV": 18, "1.5 eV": 16, "2 eV": 21, "3 eV": 9.3, "5 eV": 4.2}, "colour_CIELAB": {"L*": 81, "a*": -5, "b*": 0, "C*": 5}, "sunlight_absorbed_by_an_opaque_piece_percent": 44, "daylight_through_a_10_nm_film_percent": 21, "width_of_hyperbolic_range_eV": 0.0, "absorption_of_a_small_sphere_in_water_um2_per_um3": {"400 to 700 nm": 19, "700 to 1350 nm": 6.4}, "mean_interband_ε2_from_800_to_2500_nm": 21}, "ground_state": {"method": "r²SCAN", "program": "dft", "energy_above_hull_meV_per_atom": 84, "magnetic_order": "none"}, "notes_on_the_results": {"notes": ["The free electrons' plasma energy is 4.00 eV (3.8 across c and 4.4 along c). The plasmon is given for light polarised along c, where the crystal conducts best. That polarisation's ε₁ first rises through zero at 3.89 eV, but with an ε₂ of 3.0 that is too damped to count as a plasmon. With such a loss a zero counts only if its width is under a fifth of its energy, and this one's width is 0.92 eV. The lowest zero that is sharp, or has little loss, is the plasmon at 8.72 eV.", "Up to 8 eV, the mean ε₂ of the transitions between bands has local peaks of 27 at 0.8 eV and 23 at 2.2 eV. For light polarised along c, the ε₂ of the transitions between bands is already over 1 at 0.3 eV, the lowest energy that is looked at, so no onset is given. A clear window, in which it stays under 1 just above the plasmon, is looked for only where the plasmon lies under 5 eV.", "At 633 nm, by axis, ε is 10 + 21i across c and −7.3 + 16i along c. Depending on the polarisation, it reflects 50% across c and 61% along c, a contrast of 11 points.", "The absorption of a small sphere of it in water has no strong, clear peak between 0.5 and 5 eV, but rises to 91 μm² per μm³ by 5 eV. The sphere's plasmon needs ε₁ near −3.5 and a small ε₂.", "From 4.74 eV to 6.03 eV, ε₁ is negative for one polarisation and positive for another, and that is the widest of several such stretches. But to count as hyperbolic it has to be larger in size than ε₂ in both, and no such range is 0.05 eV wide. Within that stretch it comes nearest at 5.20 eV, where ε is −1.3 + 4.0i across c and 0.80 + 4.0i along c.", "The remaining notes are on the crystal's structure and ground state.", "Another structure of this formula, one built by analogy with a form of SrAu₃Ge, in space group P4/nmm, lies 32 meV per atom below the crystal."]}, "run_times": {"this_property": ["r²SCAN single point with independent-particle optics (5 atoms, 600 k-points, 80 bands, k·p interpolation between the k-points): 96 s on 4 vCPUs (Intel Xeon)."]}}